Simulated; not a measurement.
{"formula": "Mg8PdIn2", "space_group": "I4/mmm", "property": "orbital make-up of the electronic states", "method": {"name": "r²SCAN, with Löwdin's projections of the states", "program": "our DFT code", "known_error": "In our tests on 61 crystals, our DFT code and VASP agreed within 0.05 eV on a centre and 1 point on a share nine times in ten, but another choice of orbitals often changes a share by 10 to 60% of itself, and typically moves a centre by 0.1 eV, or by 0.3 for an early metal's d and 0.7 for a metal's p."}, "notes": ["Our DFT code projects the states on free atoms' orbitals, made orthogonal by Löwdin's method, and our own script averages over energy, so counts and shares are approximate.", "A shell's centre is the mean energy of the middle 80% of its filled states, over all its element's atoms, and its marks are the means around their 10% and 90% points. Its count includes its share of the bonds, so a formally empty shell has one too.", "Energies are from the Fermi level, and states are counted down to −12 eV, or −17 for In 5s and In 5p. A shell may have gaps between its marks, so its centre is a mean and needn't be a level. Weight in a distant band can pull a mark far out, and the centre too.", "Densities of states are of both spins, and are converged to about 5%, except beside narrow peaks and in dips. Those at the Fermi level are averaged over about 0.1 eV, so beside a steep edge they take in its tail.", "These states are calculated without spin–orbit coupling, which would split In 5p."], "caution": "Some of these results are doubtful; see the notes after them.", "structure": {"cell": {"a": 4.571, "c": 22.645}, "sites": [["Mg", "4d", 0, 0.5, 0.25], ["Mg", "4e", 0, 0, 0.1532], ["Mg", "8g", 0, 0.5, 0.0639], ["Pd", "2a", 0, 0, 0], ["In", "4e", 0, 0, 0.34]], "relaxed_in": "r²SCAN", "starting_structure": "a calculated one from the Alexandria database"}, "values": {"filled_shells": {"Pd 4d": {"electrons_per_atom": 9.7, "centre_eV": -3.49, "lower_mark_eV": -4.0, "upper_mark_eV": -2.8}, "In 5s": {"electrons_per_atom": 1.7, "centre_eV": -5.76, "lower_mark_eV": -7.7, "upper_mark_eV": -2.3}, "In 5p": {"electrons_per_atom": 3.8, "centre_eV": -2.46, "lower_mark_eV": -5.0, "upper_mark_eV": -0.6}}, "states_at_the_fermi_level_per_eV_per_atom": 0.31, "mean_states_per_eV_per_atom_in_ranges_from_the_fermi_level": {"−1.5 to 0 eV": 0.34, "−0.3 to 0 eV": 0.31, "0 to 0.3 eV": 0.32, "0 to 1.5 eV": 0.36}, "shares_at_the_fermi_level_percent": {"In 5p": 32, "In 5s": 3, "Pd 4d": 2, "the rest": 62}, "states_at_the_fermi_level_per_eV_per_atom_of_its_element": {"Pd 4d": 0.076, "In 5s": 0.051, "In 5p": 0.55}}, "ground_state": {"method": "r²SCAN", "program": "our DFT code", "energy_above_hull_meV_per_atom": 4, "magnetic_order": "none"}, "notes_on_the_results": {"notes": ["Within 1.5 eV of the Fermi level the density of states, per eV and atom and averaged over about 0.1 eV, is highest (0.42) at +0.90 eV. Within 1.5 eV of the Fermi level it is lowest (0.30) at −0.05 eV.", "The rest of the states lies in shells that aren't named, such as most elements' outer s, or in no orbital, as between the atoms. At the Fermi level it is so large that the named shells are a poor description. Most metals' empty p shells aren't projected on, so their neighbours' counts and shares take in part of that weight."]}, "run_times": {"this_property": ["Our DFT code, r²SCAN single point with density of states (11 atoms, 8×8×8 k-mesh, 15×15×15 k-mesh for the density of states): 27 s on 16 vCPUs (AMD EPYC)."]}}